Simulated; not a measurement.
{"formula": "NiInGaF6", "space_group": "P312", "property": "surface energy and band edges", "of": {"face": "(1 1 -2 0)", "termination": "F, with F at 0.66 Å beneath it as cut"}, "method": {"name": "r²SCAN+U (U = 2.4 eV on Ni) on a slab, with HSE06 for the band edges that are marked so", "program": "dft", "known_error": "Magnets with a gap are untested, and on ten faces of other crystals ionisation energies were on average 0.8 eV too low in r²SCAN and 0.4 eV off in HSE06, and up to 1.7 and 1.1 too low. No slab in those tests had a U."}, "notes": ["The slab was started in the crystal's magnetic order, and no other was tried at the face.", "The band edges are the crystal's own, and leave out the face's states in the gap.", "The moments are sizes, for each element's outermost atoms, however deep those lie. Each is within a sphere whose radius is about 0.4 of its atom's shortest bond, so a change in that bond at the face changes the value by that alone.", "The cut isn't flat, but goes round some atoms.", "The cut breaks 7.4 In–F (2.75 Å) and 7.4 Ni–F (2.01 Å) bonds per nm², for the two new faces together.", "With a U, the d or f electrons at a face may have several states, and no other was sought.", "The slab is bare and stoichiometric. A learned potential (PET-OMat) chose its cut and starting positions, from which r²SCAN+U relaxed it, with its middle held. A reconstruction may have been missed.", "The remaining notes are on the crystal's structure and ground state.", "In our tests on five chlorides and bromides, the gap in r²SCAN with a U was up to 1.5 eV too narrow. We have tested no fluoride, whose gap may be several eV too narrow.", "r²SCAN+U can choose the wrong magnetic order, or give one to a crystal that really has none."], "caution": "Some of these results are doubtful; see the notes after them.", "values": {"surface_energy_J_per_m2": 0.54, "ionisation_energy_eV": 6.4, "electron_affinity_eV": 2.95, "ionisation_energy_hse06_eV": 6.77, "electron_affinity_hse06_eV": 2.43, "gap_at_face_eV": 2.17, "empty_surface_states_below_conduction_bottom_eV": 1.27, "tensile_surface_stress_averaged_over_directions_N_per_m": 0.2, "outer_atoms_move_out_from_slab_middle_A": {"F": -0.15}, "moment_within_spheres_of_topmost_atoms_μB": {"Ni": 1.68}, "their_moment_within_spheres_in_the_crystal_μB": {"Ni": 1.75}}, "structure": {"cell": {"a": 5.212, "c": 6.013}, "sites": [["Ni", "1a", 0, 0, 0], ["In", "1d", "1/3", "2/3", 0.5], ["Ga", "1e", "2/3", "1/3", 0], ["F", "6l", 0.3492, 0.0475, 0.8231]], "relaxed_in": "r²SCAN+U (U = 2.4 eV on Ni)", "starting_structure": "a calculated one from the Alexandria database", "slab": {"atoms": 54, "thickness_A": 15.6, "surface_cell": {"a": 6.01, "b": 9.03, "gamma": 90.0}}}, "ground_state": {"method": "r²SCAN+U", "program": "dft", "energy_above_hull_meV_per_atom": 99, "magnetic_order": "ferromagnetic", "kind_of_order_is_decided_in_this_method": false}, "notes_on_the_results": {"notes": ["Relaxing moves In atoms by up to 1.2 Å, so the values are of a face that has rearranged, and may no longer end as it was cut.", "Another cut of this face gives 0.48 J/m².", "The remaining notes are on the crystal's structure and ground state.", "The lowest calculated mixture of competing phases rests on the fitted energy of Ni, with which that metal's compounds are usually off by 0.1 eV for each of its atoms, and seldom by over 0.3. Alloys and other metal-rich compounds of Ni are left out in r²SCAN+U, and one of them might lower the mixture.", "The magnetic order is undecided, since the lowest states are too close to rank with confidence.", "The gap depends on the order: in r²SCAN+U and on the same k-points, another state, with opposed spins and no net moment, has a gap that is 0.16 eV wider."]}, "run_times": {"this_property": ["The learned potential PET-OMat, first guess at the structure, which DFT may not use (9 atoms): 9 s on 4 vCPUs (AMD EPYC).", "The learned potential PET-OMat, screening and relaxations of candidate slabs, 4 runs (at most 96 atoms): from 68 s (1 face) to 5.1 min (13 faces) on 16 vCPUs (AMD EPYC), summing to 9.2 min.", "r²SCAN+U relaxation in a fixed cell, 8 runs (spin-polarised, cell with vacuum): from 47 s (36 atoms, 6 k-points, 5 steps) to 2.6 min (81 atoms, 6 k-points, 8 steps) on 16 vCPUs (AMD EPYC), summing to 11 min.", "r²SCAN+U single point, 11 runs (spin-polarised, cell with vacuum): from 26 s (36 atoms, 6 k-points) to 3.6 min (126 atoms, 4 k-points) on 16 vCPUs (AMD EPYC), summing to 12 min.", "r²SCAN+U single point, 6 runs (spin-polarised): from 23 s (9 atoms, 117 k-points) to 64 s (36 atoms, 4 k-points, cell with vacuum) on 4 vCPUs (AMD EPYC), summing to 3.7 min.", "r²SCAN+U single point with band energies, 4 runs (spin-polarised, cell with vacuum): from 1.7 min (54 atoms, 12 k-points, bands at 14 k-points) to 3.3 min (81 atoms, 9 k-points, bands at 14 k-points) on 16 vCPUs, summing to 9.2 min.", "r²SCAN+U single point with band energies, 2 runs (9 atoms, bands at 1 k-point, spin-polarised): 7 s (48 k-points) and 9 s (4×4×4 k-mesh) on 4 vCPUs (AMD EPYC).", "HSE06 single point with band energies (9 atoms, 48 k-points, bands at 3 k-points, spin-polarised): 25 s on 16 vCPUs (AMD EPYC).", "HSE06 single point, 4 runs (spin-polarised, cell with vacuum): from 93 s (36 atoms, 4 k-points) to 2.6 min (54 atoms, 4 k-points) on 16 vCPUs (AMD EPYC), summing to 7.9 min.", "Together these used 14 vCPU-hours.", "These runs were for 5 cuts of its faces together."]}}